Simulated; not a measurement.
{"molecule": "SiMe2(NH2)2", "what": "The cross section and rate for the ionisation of diaminodimethylsilane by electrons, with its polarisability, in the gas", "formula": "C2H10N2Si", "ligands": {"Me": "methyl", "NH2": "amido"}, "about": "Each species is calculated as one molecule in vacuum, in its lowest form found. Molecules are chosen to fill series, and some have never been made.", "series": ["The ions of MMe2(NH2)2, in the gas", "The ions of Si(NH2)2X2, in the gas", "The ions of SiMe2X2, in the gas", "The ions of SiMeₙ(NH2)2, in the gas", "The ions of SiMe₄₋ₙ(NH2)ₙ, in the gas", "The ions of SiMe2(NH2)ₙ, in the gas"], "method": {"structure": "The lowest form found of the neutral, a singlet, from starts that the learned potential OrbMol-v2 proposed. It was relaxed in ωB97X-D3(BJ), in PySCF.", "cross_section": "The binary-encounter-Bethe (BEB) model of Kim and Rudd (Phys. Rev. A 50, 3954), a formula with no fitted constant, on the binding and kinetic energies of Hartree–Fock orbitals from PySCF 2.15.1. Those are in def2-TZVP. The level with the largest share (99%) of the orbital that ωB97X-D3(BJ)'s ion lacks is moved to ωB97M-V's vertical ionisation energy, as is any that lies above that, and the others keep Hartree–Fock's energies, which are often too deep. The rates depend strongly on those levels, so they're rougher than the peak. It's the total over all the ions that a collision gives, but leaves out excitation followed by autoionisation. Orbitals of like energies are listed together. Atoms beyond Ne have that basis uncontracted, and SBKJC core potentials, after Huo and Kim (Chem. Phys. Lett. 319, 576). Ionisation from those cores is left out.", "on_G₀W₀'s_levels": "The same sum, on ωB97X-D3(BJ)'s orbitals in that basis, with their binding energies from PySCF's G₀W₀ (density-fitted, by analytic continuation), and with no level moved. Each estimates a band of the photoelectron spectrum, without spin–orbit coupling, though beyond about 20 eV a real band often breaks up into satellites. Levels that DFT puts deeper than 40 eV only keep DFT's energies, and are marked so. A level's make-up is Löwdin's, in the free atoms' orbitals.", "dipole_and_polarisability": "ωB97M-V without its VV10 term, in PySCF, with all electrons in x2c-TZVPPall and diffuse functions. The polarisability is the electronic part alone, from the dipole in small static fields."}, "checks_against_measurements": ["On 13 measured peak cross sections of main-group molecules (etchants, CO2 and halides of Si, Ga, Ge and Sn), BEB on Hartree–Fock's levels is off by a mean of 1.54 Å² (20.6%), and it misses the limits that were set beforehand (20% in values, 50% in their differences, and 85% of those with the right sign). Its mean signed error is -9.8%, and its largest is 3.71 Å². Its differences between related molecules are 38% off, and 10 of the 11 that are clearly not zero have the right sign. On those 13, BEB on G₀W₀'s levels is off by 22.7%, and misses the limits too. On 7 more (alcohols, oxides of nitrogen and C2H2), which are too few to judge, the two are off by 12.5% and 20.6%, or 16.1% and 19.5% with a rough value for SiMe4.", "The rates, and the cross sections away from the peak, aren't checked.", "On 240 measured photoelectron bands up to 20 eV, of 50 small closed-shell molecules with no metal (matched in order), G₀W₀ is off by a mean of 0.24 eV (1.6%) and at most 1.0 eV, which passes the limit of 3% that was set beforehand. On 58 measured first bands of closed shells, many with heavy atoms, G₀W₀ is off by a mean of 0.15 eV (1.3%) and at most 0.5 eV, which passes the limit of 3% that was set beforehand. Radicals' aren't checked.", "On 16 measured polarisabilities (of hydrides, halides, three metallocenes and OsO4), ωB97M-V is off by a mean of 0.31 Å³ (3.6%), which passes the limit of 6% that was set beforehand, as do its trends. It had no case like this one, so this counts as unchecked."], "vertical_ionisation_energy_eV": {"ωB97M-V": 9.18, "PBE0-D3(BJ)": 8.81, "r²SCAN-D4": 8.55, "B2GP-PLYP-D3(BJ)": 9.11, "CCSD(T)": 9.35}, "Hartree–Fock_orbitals_[binding_eV,kinetic_eV,electrons]": [[10.3, 39.0, 2, "moved to the ionisation energy"], [10.7, 40.0, 2], [12.1, 30.7, 2], [13.2, 31.1, 2], [14.2, 30.7, 2], [14.5, 27.0, 4], [15.1, 24.0, 2], [15.4, 32.0, 2], [17.5, 33.8, 4], [18.4, 28.7, 2], [24.8, 33.0, 2], [25.5, 31.1, 2], [30.0, 49.9, 2], [30.8, 45.8, 2], [304.5, 435.9, 4], [422.2, 601.8, 4]], "BEB_cross_section_Å²": {"10 eV": 0.117, "12 eV": 0.535, "15 eV": 1.69, "20 eV": 4.78, "30 eV": 9.35, "50 eV": 13.2, "70 eV": 14.0, "100 eV": 13.6, "200 eV": 10.8, "500 eV": 6.3, "1000 eV": 3.81}, "its_peak": {"eV": 74, "Å²": 14.0}, "BEB_rate_coefficient_for_Maxwellian_electrons_m³_per_s": {"kT = 2 eV": {"value": 3.2e-16, "with_the_methods'_highest_and_lowest_ionisation_energies": [3e-16, 4.1e-16]}, "kT = 3 eV": {"value": 2.6e-15, "with_the_methods'_highest_and_lowest_ionisation_energies": [2.5e-15, 3e-15]}, "kT = 5 eV": {"value": 1.7e-14, "with_the_methods'_highest_and_lowest_ionisation_energies": [1.7e-14, 1.9e-14]}, "kT = 10 eV": {"value": 9.3e-14, "with_the_methods'_highest_and_lowest_ionisation_energies": [9.2e-14, 9.7e-14]}}, "on_G₀W₀'s_levels": {"G₀W₀_levels_[binding_eV,kinetic_eV,electrons,make-up]": [[9.5, 40.9, 2, "66% N 2p, 23% C 2p"], [9.8, 41.0, 2, "91% N 2p"], [11.3, 30.3, 2, "48% C 2p, 22% N 2p"], [12.3, 32.1, 2, "45% C 2p, 23% N 2p"], [13.4, 34.1, 2, "33% C 2p, 33% N 2p"], [13.7, 27.4, 4, "53% C 2p, 36% H 1s"], [14.3, 24.4, 2, "58% C 2p, 32% H 1s"], [14.5, 30.3, 2, "34% N 2p, 31% C 2p"], [16.5, 34.3, 4, "62% N 2p, 30% H 1s"], [17.1, 28.7, 2, "53% N 2p"], [21.9, 33.8, 2, "51% C 2s, 37% H 1s"], [22.5, 31.8, 2, "48% C 2s, 35% H 1s"], [26.2, 50.7, 2, "62% N 2s, 27% H 1s"], [26.7, 45.9, 2, "58% N 2s, 25% H 1s"], [278.6, 435.5, 4, "99% C 1s", "DFT's"], [391.0, 601.4, 4, "100% N 1s", "DFT's"]], "BEB_cross_section_Å²": {"10 eV": 0.0922, "12 eV": 0.674, "15 eV": 2.24, "20 eV": 5.76, "30 eV": 10.8, "50 eV": 14.8, "70 eV": 15.5, "100 eV": 15.0, "200 eV": 11.8, "500 eV": 6.82, "1000 eV": 4.11}, "its_peak": {"eV": 72, "Å²": 15.5}, "BEB_rate_coefficient_for_Maxwellian_electrons_m³_per_s": {"kT = 2 eV": 3.9e-16, "kT = 3 eV": 3.1e-15, "kT = 5 eV": 2.1e-14, "kT = 10 eV": 1.1e-13}, "agreement": "Its first level, at 9.46 eV, is 3% above ωB97M-V's vertical ionisation energy. Its peak is 11% above that on Hartree–Fock's levels, and its rate at kT = 3 eV is 23% above theirs."}, "in_ωB97M-V": {"dipole_moment_D": 0.08, "mean_polarisability_Å³": 10.4}, "atoms_in_ωB97X-D3(BJ)_Å": "Si 0.000 0.000 0.000; C 1.527 -0.936 0.546; H 2.270 -0.993 -0.265; H 2.006 -0.452 1.413; H 1.267 -1.965 0.842; C -1.273 -0.080 1.370; H -0.848 0.289 2.318; H -1.615 -1.114 1.541; H -2.156 0.535 1.131; N 0.553 1.577 -0.423; H -0.091 2.266 -0.780; H 1.318 2.005 0.072; N -0.795 -0.608 -1.404; H -0.316 -0.637 -2.290; H -1.485 -1.339 -1.330", "run_times": ["ωB97X-D3(BJ) relaxations of a neutral species, with its vibrations, and its single points in four functionals and with spin–orbit coupling, and its ions at that structure, its Hartree–Fock orbitals and its dipole in small fields, in PySCF (15 atoms): 521 s on 4 vCPUs (AMD EPYC).", "ωB97X-D3(BJ) single points of a neutral and its cation, with the neutral's Hartree–Fock orbitals and G0W0 levels, in PySCF (15 atoms): 82 s on 4 vCPUs (AMD EPYC)."]}